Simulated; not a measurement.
{"reaction": "ZnH(OtBu) → ZnH + OtBu", "what": "Loss of OtBu from (tert-butoxo)hydridozinc as a radical, in the gas", "ligands": {"OtBu": "tert-butoxo"}, "about": "Each species is calculated as one uncharged molecule in vacuum, in its lowest form found, whatever its form in a real solid, liquid or vapour. Molecules are chosen to fill series, and some have never been made.", "series": ["Loss of OtBu from MH(OtBu) as a radical, in the gas", "Loss of X from ZnHX as a radical, in the gas", "Loss of OtBu from Zn(OtBu)Z as a radical, in the gas"], "method": {"program": "The DFT code, in Gaussian basis sets, with all electrons and scalar relativity (X2C).", "structures": "Shapes, conformers and spins were searched with the learned potential OrbMol-v2. The lowest few of each spin were then relaxed in PBE0-D3(BJ), which also gave the harmonic vibrations. That used x2c-TZVPPall on C and H, and the energies' basis on other atoms.", "energies": "Single points on those structures, each with a search for lower electronic states, in x2c-TZVPPall (quadruple zeta from K on) with added diffuse functions, and with no counterpoise correction. Open shells are unrestricted, and so is a singlet where that lowers it. Each species has the spin that is lowest in ωB97M-V, which is the main method. ωB97M(2) is a double hybrid.", "CCSD(T)": "On restricted Hartree–Fock orbitals, in x2c-TZVPPall, plus MP2's change on going to x2c-QZVPPall with added diffuse functions. Hf to Hg instead have cc-pwCVTZ-PP and cc-pwCVQZ-PP, with core potentials. The valence is correlated, with any shells just under it, and the rest is frozen. It isn't extrapolated to a complete basis.", "thermal_terms": "An ideal gas at 1 bar, of rigid rotors with PBE0-D3(BJ)'s unscaled harmonic vibrations. The entropy of modes under about 100 cm⁻¹ is damped by Grimme's formula. Only one conformer counts, so entropies and free energies of floppy molecules are rough. All the methods share these terms, and the spin–orbit shift.", "charges_and_bond_orders": "Intrinsic charges and spin populations come from the DFT code's own form of intrinsic atomic orbitals, and bond orders are Wiberg–Mayer indices in similar orbitals.", "spin_orbit_coupling": "Only degenerate radicals' first-order lowering is counted, from their PBE0 orbitals, or for a free atom from the DFT code's built-in PBE atom."}, "check_against_measurements": "This reaction counts as unchecked, as the check had too few cases like it. On 36 measured main-group bond enthalpies (nearly all to H, halogens or alkyls, and none of them to Ga or In), ωB97M-V is off by a mean of 10 kJ/mol (3.1%), and passes the marks that were set beforehand.", "check_of_the_search": "Of 139 random reactions that were searched again, with 2.5 times the effort and other random starts, 0 of 263 species and 2 of 32 saddles came out over 4 kJ/mol lower. The largest fall in a barrier was 41 kJ/mol (13%). The reaction enthalpies moved by a mean of 0.1 kJ/mol (0.04%). That leaves out 1 whose repeat hadn't ended.", "doubts": ["Some of these results are doubtful; see the notes after them."], "products_less_reactants": {"enthalpy_at_298_K_kJ_per_mol": {"ωB97M-V": 371.3, "PBE0-D3(BJ)": 353.0, "r²SCAN-D4": 356.3, "ωB97M(2)": 383.6, "CCSD(T)": 399.8}, "agreement": "The 5 values agree on its sign. They span 47 kJ/mol, or 13% of ωB97M-V's.", "its_parts_kJ_per_mol": {"ωB97M-V electronic energy": 383.3, "spin–orbit shift": -0.8, "PBE0-D3(BJ) zero-point energy": -15.2, "heating to 298 K": 4.0}, "PBE0-D3(BJ)_entropy_at_298_K_J_per_mol_K": 152, "ωB97M-V_Gibbs_energy_at_1_bar_kJ_per_mol": {"298 K": 326, "500 K": 294, "700 K": 261}, "D3(BJ)_dispersion's_part_of_PBE0's_value_kJ_per_mol": 7.7}, "the_broken_bond_in_PBE0-D3(BJ)": {"ligand": "OtBu", "distances_Å": {"Zn–O": 1.764}, "bond_order": 0.38, "relaxed_force_constant_N_per_m": 342, "ligand's_intrinsic_charge_e": -0.75, "ligand's_Bader_charge_e": -0.64, "electronic_energy_to_part_the_unrelaxed_fragments_kJ_per_mol": 375, "their_relaxation_afterwards_kJ_per_mol": {"the rest": -5, "the ligand": -5}}, "ceilings_on_the_rate": {"method": "A rough ceiling, as no path was searched: the equilibrium constant, times the rate at which the two products would rejoin if every collision of hard spheres 5 Å across did so, and at most kT/h. A barrier to rejoining, a change of spin or the need to line up makes the real rate lower, perhaps by powers of ten. It's the forward rate alone, in the high-pressure limit, so a small molecule at a reactor's pressure can be far slower, and a surface far faster. The rates aren't checked against measurements, and an error of 10 kJ/mol changes one 8-fold at 300 °C. The methods share their entropies, whose error can be tenfold too, and isn't in the spread.", "200 °C": {"log10_of_the_rate_per_s": {"ωB97M-V": -23.1, "PBE0-D3(BJ)": -21.1, "r²SCAN-D4": -21.4, "ωB97M(2)": -24.4, "CCSD(T)": -26.2}, "spread_across_methods_in_powers_of_ten": 5.2, "in_ωB97M-V": {"set_by": "the products' parting", "ΔH_kJ_per_mol": 371, "log10_of_the_prefactor_of_exp(−ΔH/RT)_per_s": 17.9}}, "300 °C": {"log10_of_the_rate_per_s": {"ωB97M-V": -15.9, "PBE0-D3(BJ)": -14.2, "r²SCAN-D4": -14.5, "ωB97M(2)": -17.0, "CCSD(T)": -18.5}, "spread_across_methods_in_powers_of_ten": 4.3, "in_ωB97M-V": {"set_by": "the products' parting", "ΔH_kJ_per_mol": 371, "log10_of_the_prefactor_of_exp(−ΔH/RT)_per_s": 17.9}}, "400 °C": {"log10_of_the_rate_per_s": {"ωB97M-V": -10.9, "PBE0-D3(BJ)": -9.5, "r²SCAN-D4": -9.7, "ωB97M(2)": -11.8, "CCSD(T)": -13.1}, "spread_across_methods_in_powers_of_ten": 3.6, "in_ωB97M-V": {"set_by": "the products' parting", "ΔH_kJ_per_mol": 370, "log10_of_the_prefactor_of_exp(−ΔH/RT)_per_s": 17.8}}}, "species": [{"species": "ZnH(OtBu)", "name": "(tert-butoxo)hydridozinc", "formula": "C4H10OZn", "spin": "singlet", "starts_relaxed": {"by the learned potential": 32, "by DFT, until clearly higher": 2}, "in_PBE0-D3(BJ)": {"bonds_to_the_centre": [{"ligand": "H", "count": 1, "distances_Å": {"Zn–H": 1.497}, "bond_order": 0.67, "relaxed_force_constant_N_per_m": 242, "ligand's_intrinsic_charge_e": -0.44}, {"ligand": "OtBu", "count": 1, "distances_Å": {"Zn–O": 1.764}, "bond_order": 0.38, "relaxed_force_constant_N_per_m": 342, "ligand's_intrinsic_charge_e": -0.75}], "angles_degrees": {"H–Zn–O": [175]}, "centre's_charge_e": {"intrinsic": 1.2, "Bader": 0.94}, "dipole_moment_D": 0.95, "highest_filled_level_eV": -7.31, "orbital_gap_eV": 6.85, "zero_point_energy_kJ_per_mol": 345.8, "entropy_at_298_K_J_per_mol_K": 374, "strongest_harmonic_infrared_bands_[cm⁻¹,km/mol]": [[497, 68], [1018, 115], [1230, 145], [2038, 108], [3104, 75]], "atoms_Å": "Zn 0.000 0.000 0.000; H -0.261 -0.152 -1.466; C 0.843 0.209 3.991; C 0.759 -0.566 2.682; C -0.189 -1.750 2.837; C 2.144 -1.057 2.277; O 0.258 0.328 1.714; H -0.146 0.577 4.269; H 1.506 1.067 3.873; H 1.223 -0.418 4.800; H 0.144 -2.434 3.621; H -0.249 -2.318 1.903; H -1.190 -1.396 3.088; H 2.091 -1.624 1.341; H 2.580 -1.710 3.036; H 2.812 -0.207 2.126"}}, {"species": "ZnH", "name": "zinc monohydride", "formula": "HZn", "spin": "doublet", "⟨S²⟩_in_ωB97M-V": 0.756, "starts_relaxed": {"by the learned potential": 8, "by DFT, until clearly higher": 1}, "in_PBE0-D3(BJ)": {"bonds_to_the_centre": [{"ligand": "H", "count": 1, "distances_Å": {"Zn–H": 1.599}, "bond_order": 0.59, "relaxed_force_constant_N_per_m": 145, "ligand's_intrinsic_charge_e": -0.54}], "centre's_charge_e": {"intrinsic": 0.54, "Bader": 0.32}, "centre's_intrinsic_spin_population": 0.54, "dipole_moment_D": 0.49, "highest_filled_level_eV": -5.47, "orbital_gap_eV": 3.16, "zero_point_energy_kJ_per_mol": 9.4, "entropy_at_298_K_J_per_mol_K": 204, "strongest_harmonic_infrared_bands_[cm⁻¹,km/mol]": [[1575, 178]], "atoms_Å": "Zn 0.000 0.000 0.000; H -1.233 0.413 0.929"}}, {"species": "OtBu", "name": "tert-butoxyl radical", "formula": "C4H9O", "smiles": "CC(C)(C)[O]", "spin": "doublet", "⟨S²⟩_in_ωB97M-V": 0.754}], "notes_on_the_results": {"doubts": ["ωB97M-V's reaction energy is 29 kJ/mol below CCSD(T)'s 412 (both electronic), so the main value is unsure."]}, "run_times": ["search over shapes, conformers and spins, with the learned potential OrbMol-v2, 3 runs (2 to 16 atoms): 16 to 76 s each on 4 vCPUs (AMD EPYC, Intel Xeon).", "PBE0-D3(BJ) relaxations and vibrations, in the DFT code (16 atoms): 127 s on 8 vCPUs (AMD EPYC).", "single points in four functionals, with PBE0's charges and bond orders, in the DFT code (16 atoms): 87 s on 8 vCPUs (AMD EPYC).", "PBE0-D3(BJ) relaxations and vibrations, in the DFT code, 2 runs (2 to 14 atoms): 15 to 50 s each on 4 vCPUs (AMD EPYC).", "single points in four functionals, with PBE0's charges and bond orders, in the DFT code, 2 runs (2 to 14 atoms): 15 to 85 s each on 4 vCPUs (AMD EPYC).", "CCSD(T) in a triple-zeta basis, and MP2 in a quadruple-zeta one, in the DFT code, 2 runs (14 to 16 atoms): 158 to 179 s each on 16 vCPUs (AMD EPYC).", "CCSD(T) in a triple-zeta basis, and MP2 in a quadruple-zeta one, in the DFT code (2 atoms): 11 s on 4 vCPUs (AMD EPYC).", "PBE0-D3(BJ) single points of the two unrelaxed fragments, in the DFT code (14 atoms): 11 s on 4 vCPUs (AMD EPYC)."]}